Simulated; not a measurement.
{"property": "how strain changes a hop's barrier", "host": "wurtzite AlN", "formula": "AlN", "defect": "Zn on a site of Al paired with a vacancy of Al", "symbol": "Zn_Al–v_Al", "method": "Plane-wave PAW DFT, in a supercell of 160 sites with one k-point away from Γ, Gaussian smearing of 0.01 eV and no symmetry, at 0 K and without vibrations, dispersion or spin–orbit coupling. The starts are the lowest form and the highest saddle of the lowest path for long-range travel that a search with elastic bands had found in r²SCAN, without strain and with an older build. That path keeps the vacancy within 4.4 Å of the guest. r²SCAN relaxed the atoms to 0.005 eV/Å without strain, and to 0.01 at each strain of the series. The saddle, to twice those forces, came from a minimum-mode search that tested its curvature and order once but not its ends, and was mostly followed by relaxations across that mode and our own Newton steps along it. HSE06 and PBEsol each moved the atoms again, without strain. Each method has its own lattice and elastic constants, and its cutoff's middle is 570 eV in r²SCAN, 510 eV in HSE06 and 510 eV in PBEsol. Each relaxed cell was searched for lower electronic states. A strained one starts from the unstrained structure and magnetic order, so another form may come lower under strain. Dipoles come from the stress less the perfect supercell's, averaged over the defect's own symmetry. Charged formation energies have Kumagai and Oba's correction, with r²SCAN's static permittivity and its slope in the strain. Their dipoles take the band edge's own slope, in place of the program's estimated offset. A barrier is a plain difference of energies.", "known_error": "This kind missed its check against measurements. The main methods missed five measured migration volumes, all small, by 93% of their mean size on average. Only one was in a host with a gap, germanium, where r²SCAN has the right sign but over twice the size. No saddle's anisotropy was checked. A migration volume can depend on the supercell's size, mostly in oxides and Ge. In r²SCAN a larger supercell changed 13 of 77 migration volumes by over 10% and 0.5 Å³, with a median of 19% among those. Ten of them were among the 32 in oxides, and two among the five in Ge.", "definitions": "Strain and stress are positive in tension. The conventional cell's a lies along x and its b in the plane of x and y, and tensors are listed as xx, yy, zz, yz, xz and xy. The elastic dipole is minus the formation energy's slope in the strain, with the atoms' chemical potentials fixed. The relaxation volume is that energy's slope in the pressure, where 1 Å³ is 6.24 meV/GPa. It's the crystal's change of volume at a fixed number of sites. An atom's listed neighbours are only its nearest, and may leave out bonds that are over about a tenth longer. So these volumes and the series leave out the new site that a vacancy's atom may take elsewhere, which its formation volume and enthalpy would include. A charged defect's values depend on where its electrons go, and have the Fermi level tied to the valence band's top unless they name the conduction band. Where a strain splits either edge, dipoles and slopes take its mean. The barrier is the saddle's energy over the lowest form's, which needn't lie beside it, and leaves out the defect's formation. The migration dipole is the saddle's less the mean over the lowest form's orientations, and a positive migration volume means that pressure raises the barrier. Under biaxial strain the crystal is a film on the named plane with a free face, and under uniaxial stress a bar along the named direction with free sides, both by linear elasticity. Slopes are for the printed orientation under each equivalent plane or direction. The series takes at each sign the one that lowers the energy most, as if the defect could turn, and does so for the form and the saddle separately, so it gives the easiest copy of this hop, which needn't be enough for long-range travel. The barrier's slopes hold only while a strain splits the lowest form's orientations by less than kT.", "notes": ["The guest and the vacancy have formal charges of one sign, so the pair may not stay together.", "Another saddle on the path lay within 0.15 eV of this one, and could become the highest under strain.", "At the charge -4: In the search this pair lay above its separated parts at every Fermi level, so it isn't bound, and would last only while they can't move.", "This charge needn't be the stable one at a given Fermi level.", "Without strain, one such path runs only within one plane, or any equivalent one, and the search found none as low that spreads further.", "In r²SCAN the correction for the charge's images gives +4 Å³ of the relaxation volume of the lowest form, which is less sure for that.", "In r²SCAN the correction for the charge's images gives +4 Å³ of the relaxation volume of the saddle, which is less sure for that."], "host_crystal": {"space_group": "P6_3mc", "a_b_c_Å": {"r²SCAN": [3.107, 3.107, 4.979], "HSE06": [3.105, 3.105, 4.968], "PBEsol": [3.113, 3.113, 4.982]}, "volume_per_atom_Å3": {"r²SCAN": 10.41, "HSE06": 10.37, "PBEsol": 10.45}, "bulk_modulus_GPa": {"r²SCAN": 210, "HSE06": 212, "PBEsol": 200}, "elastic_constants_in_r²SCAN_GPa": {"C11": 407, "C12": 137, "C13": 105, "C33": 383, "C44": 123, "C66": 135}, "band_gap_eV": {"r²SCAN": 4.91, "HSE06": 5.62, "PBEsol": 4.11}, "gap_under_pressure_meV_per_GPa": {"r²SCAN": 42.1, "HSE06": 43.7, "PBEsol": 41.2}}, "lowest_form": {"charge": -4, "net_spin_μB": 0, "structure_in_r²SCAN": {"point_group_within_0.1_Å": "m", "in_words": "One Zn has 4 N at 2.00 to 2.03 Å, and lies on a site of Al, which in the perfect crystal has 4 neighbours at a mean 1.89 Å. A site of Al, which in the perfect crystal has 4 neighbours at a mean 1.89 Å, is empty, with 3 N at 2.08 to 2.11 Å and 1 N at 2.39 Å from its middle. The host's other largest moves are N by 0.49 Å.", "nearest_atoms_Å": ["Zn 1.55 -0.90 1.26", "N -0.08 -1.86 0.62", "N 1.57 1.00 0.62", "N 3.21 -1.86 0.61", "N 1.56 -0.90 3.29", "N -3.27 1.89 -1.87", "N 0.18 1.90 -1.90", "N -1.55 -1.11 -1.91", "N -1.55 0.89 1.13"]}, "Bader_charges_and_volumes_in_r²SCAN": "Zn +1.09 e and 10.1 Å³; the perfect host's Al +2.50 e and 3.7 Å³; the perfect host's N -2.50 e and 17.1 Å³", "elastic_dipole_eV": {"r²SCAN": [32.7, 32.8, -11.7, 0.0, 0.1, 0.1], "HSE06": [33.9, 34.0, -10.4, 0.0, 0.1, 0.1], "PBEsol": [31.0, 31.1, -13.0, 0.0, 0.1, 0.0]}, "relaxation_volume_Å3": {"r²SCAN": 12.2, "HSE06": 13.1, "PBEsol": 11.5}, "relaxation_volume_with_the_Fermi_level_at_the_conduction_band_Å3": {"r²SCAN": -14.7, "HSE06": -14.9, "PBEsol": -14.9}}, "saddle": {"charge": -4, "net_spin_μB": 0, "structure_in_r²SCAN": {"point_group_within_0.1_Å": "1", "in_words": "One Zn has 4 N at 1.95 to 2.07 Å, and lies on a site of Al, which in the perfect crystal has 4 neighbours at a mean 1.89 Å. One Al lies between the sites, with 1 N at 1.75 Å and 2 N at 2.00 to 2.04 Å. A site of Al, which in the perfect crystal has 4 neighbours at a mean 1.89 Å, is empty, with 4 N at 1.91 to 2.14 Å from its middle. A site of Al, which in the perfect crystal has 4 neighbours at a mean 1.89 Å, is empty, with 4 N at 1.91 to 2.07 Å from its middle.", "nearest_atoms_Å": ["Zn -1.70 -0.45 1.78", "Al 0.48 0.45 -0.38", "N 1.56 -0.47 -1.41", "N -0.02 -1.26 1.20", "N -0.26 2.15 -1.24", "N 1.29 1.27 1.25", "N -1.79 -0.30 -1.29", "N -3.37 -1.40 1.17", "N -1.77 1.50 1.18", "N 3.10 2.33 -1.32", "N -1.73 -0.44 3.85", "N -0.16 -3.38 -1.36"]}, "Bader_charges_and_volumes_in_r²SCAN": "Zn +1.08 e and 10.1 Å³; Al +2.48 e and 4.2 Å³", "elastic_dipole_eV": {"r²SCAN": [33.5, 23.4, -11.0, 2.1, -1.4, -5.9], "HSE06": [34.6, 24.5, -9.7, 2.0, -1.3, -5.9], "PBEsol": [31.3, 22.6, -11.9, 1.8, -1.1, -5.5]}, "relaxation_volume_Å3": {"r²SCAN": 10.4, "HSE06": 11.2, "PBEsol": 9.8}, "relaxation_volume_with_the_Fermi_level_at_the_conduction_band_Å3": {"r²SCAN": -16.6, "HSE06": -16.8, "PBEsol": -16.6}}, "hop": {"largest_moves_between_its_ends": "Al by (-1.5, -2.6, 0.0) Å", "barrier_eV": {"r²SCAN": 2.38, "HSE06": 2.39, "PBEsol": 2.19}, "migration_dipole_eV": {"r²SCAN": [0.8, -9.3, 0.8, 2.1, -1.4, -5.9], "HSE06": [0.6, -9.5, 0.7, 2.0, -1.3, -5.9], "PBEsol": [0.3, -8.5, 1.2, 1.8, -1.1, -5.5]}, "migration_volume_Å3": {"r²SCAN": -1.8, "HSE06": -1.9, "PBEsol": -1.7}, "slopes_of_the_barrier": {"meV_per_%_of_biaxial_strain": {"(0 0 1)": {"r²SCAN": 89, "HSE06": 93, "PBEsol": 89}}, "meV_per_%_of_strain_under_uniaxial_stress": {"[1 0 0]": {"r²SCAN": -33, "HSE06": -32, "PBEsol": -26}, "[1 1 0]": {"r²SCAN": 130, "HSE06": 131, "PBEsol": 122}, "[0 1 0]": {"r²SCAN": -2, "HSE06": 0, "PBEsol": -3}}}, "classical_rates_with_an_assumed_prefactor_of_1e13_per_s": {"at_400_°C": {"log10_of_hops_per_s": {"r²SCAN": -4.8, "HSE06": -4.9, "PBEsol": -3.4}, "factor_at_1_GPa_of_pressure": {"r²SCAN": 1.2, "HSE06": 1.2, "PBEsol": 1.2}, "range_of_the_methods_in_decades": 1.5}, "at_1000_°C": {"log10_of_hops_per_s": {"r²SCAN": 3.6, "HSE06": 3.5, "PBEsol": 4.3}, "factor_at_1_GPa_of_pressure": {"r²SCAN": 1.1, "HSE06": 1.1, "PBEsol": 1.1}, "range_of_the_methods_in_decades": 0.8}}}, "agreement_of_the_methods": "Each of the defect's volumes and slopes has 3 methods. Of the 8 that aren't close to zero, they agree on every sign, and their range is a median 10% of the largest size.", "series_in_r²SCAN": {"hydrostatic_pressure": {"volume_change_%": [-1.5, 0.0, 1.5], "pressure_GPa": [3.24, 0.0, -3.05], "lowest_form": {"mean_distance_from_Zn_to_its_4_nearest_N_Å": [2.004, 2.016, 2.028], "mean_distance_from_an_empty_site_of_Al_to_its_neighbours_Å": [2.141, 2.17, 2.198]}, "saddle": {"mean_distance_from_Zn_to_its_4_nearest_N_Å": [2.008, 2.019, 2.029], "mean_distance_from_an_empty_site_of_Al_to_its_neighbours_less_any_that_has_left_its_site_Å": [1.987, 2.003, 2.02]}, "barrier_eV": [2.344, 2.377, 2.415]}, "biaxial_strain_on_(0 0 1)": {"strain_%": [-2.0, -1.0, 0.0, 1.0, 2.0], "stress_GPa": [-10.58, -5.08, 0.0, 4.68, 8.97], "volume_change_per_unit_strain": 1.45, "lowest_form": {"mean_distance_from_Zn_to_its_4_nearest_N_Å": [1.994, 2.005, 2.016, 2.028, 2.04], "mean_distance_from_an_empty_site_of_Al_to_its_neighbours_Å": [2.099, 2.136, 2.17, 2.198, 2.224]}, "saddle": {"mean_distance_from_Zn_to_its_4_nearest_N_Å": [1.996, 2.007, 2.019, 2.031, 2.043], "mean_distance_from_an_empty_site_of_Al_to_its_neighbours_less_any_that_has_left_its_site_Å": [1.969, 1.986, 2.003, 2.021, 2.04]}, "barrier_eV": [2.213, 2.291, 2.377, 2.467, 2.557]}, "uniaxial_stress_along_[1 0 0]_unless_another_is_named": {"strain_%": [-1.0, 0.0, 1.0], "stress_GPa": [-3.56, 0.0, 3.39], "volume_change_per_unit_strain": 0.52, "lowest_form": {"direction": ["[1 0 0]", null, "[1 1 0]"], "mean_distance_from_Zn_to_its_4_nearest_N_Å": [2.012, 2.016, 2.021], "mean_distance_from_an_empty_site_of_Al_to_its_neighbours_Å": [2.158, 2.17, 2.181]}, "saddle": {"direction": ["[1 1 0]", null, "[1 0 0]"], "mean_distance_from_Zn_to_its_4_nearest_N_Å": [2.015, 2.019, 2.024], "mean_distance_from_an_empty_site_of_Al_to_its_neighbours_less_any_that_has_left_its_site_Å": [1.998, 2.003, 2.011]}, "barrier_eV": [2.249, 2.377, 2.341]}}, "run_times": ["r²SCAN relaxation and search for lower states of the perfect supercell, in the DFT code (160 atoms): 79 s on 8 vCPUs (AMD EPYC).", "r²SCAN relaxation and search for lower states, in the DFT code (159 atoms): 147 s on 8 vCPUs (Intel Xeon).", "r²SCAN relaxations and searches for lower states under strain of the perfect supercell, in the DFT code, 4 runs (160 atoms): 119 to 241 s each on 8 vCPUs (AMD EPYC).", "r²SCAN relaxations and searches for lower states under strain, in the DFT code (159 atoms): 1,324 s on 8 vCPUs (Intel Xeon).", "r²SCAN saddle search and search for lower states, in the DFT code (159 atoms): 815 s on 8 vCPUs (AMD EPYC).", "r²SCAN saddle searches and searches for lower states under strain, in the DFT code (159 atoms): 1,037 s on 8 vCPUs (AMD EPYC).", "HSE06 relaxation and search for lower states of the perfect supercell, in the DFT code (160 atoms): 27 s on one H200.", "HSE06 relaxation and search for lower states, in the DFT code (159 atoms): 20 s on one H200.", "HSE06 saddle search and search for lower states, in the DFT code (159 atoms): 22 s on one H200.", "PBEsol relaxation and search for lower states of the perfect supercell, in the DFT code (160 atoms): 36 s on 8 vCPUs (AMD EPYC).", "PBEsol relaxation and search for lower states, in the DFT code (159 atoms): 72 s on 8 vCPUs (Intel Xeon).", "PBEsol saddle search and search for lower states, in the DFT code (159 atoms): 96 s on 8 vCPUs (Intel Xeon)."]}